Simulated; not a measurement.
{"material": "amorphous Ga₄₆Zn₃₇W₁₇ oxide", "nominal_atomic_percent": {"Ga": 17.9, "O": 61.09, "W": 6.61, "Zn": 14.4}, "how_its_cells_were_made": "The learned potential PET-MAD-S 1.6 cooled 6 melts of about 101 atoms (starting temperature 2800 to 3600 K) at 62 to 79 K/ps, with its pressure corrected to DFT's, to 45% of their starting temperature, and then to 300 K in a few ps. VASP, in r²SCAN+rVV10 without spin, then relaxed each glass's atoms and volume at 0 K. Springs kept the hot anions from pairing. So fast a quench leaves more disorder than a real glass has, and the composition may really crystallise or unmix.", "cell": "Number 1 of 6. One cell's values scatter about the glass's.", "atoms_in_the_cell": {"Ga": 18, "O": 62, "W": 7, "Zn": 14}, "structure": {"method": "A learned potential's quench, last relaxed in r²SCAN+rVV10 by our DFT code.", "cubic_cell_side_angstrom": 10.943, "positions_angstrom": {"Ga": [[2.84, 10.83, 9.57], [2.53, 2.84, 10.31], [1.19, 4.86, 8.68], [6.73, 9.8, 1.81], [10.84, 3.31, 0.58], [9.83, 9.13, 0.75], [8.35, 10.4, 8.79], [2.64, 9.27, 7.05], [3.8, 9.43, 1.68], [10.43, 10.22, 6.22], [3.37, 6.99, 8.7], [5.51, 9.19, 9.83], [5.29, 7.51, 6.65], [9.73, 4.66, 6.17], [5.72, 9.99, 4.42], [9.11, 10.34, 3.24], [1.71, 8.34, 10.59], [6.38, 5.67, 8.49]], "O": [[6.21, 4.09, 3.96], [0.13, 7.75, 0.48], [1.13, 4.19, 10.38], [9.7, 4.91, 0.57], [10.79, 1.08, 6.18], [3.71, 1.41, 10.05], [9.82, 9.48, 4.69], [2.28, 8.38, 1.7], [1.39, 10.24, 10.59], [0.92, 9.13, 6.43], [2.5, 3.41, 8.37], [10.3, 6.42, 6.23], [4.4, 0.07, 5.14], [3.45, 10.67, 7.84], [8.31, 5.15, 9.08], [5.59, 6.34, 4.94], [3.91, 3.73, 0.26], [0.01, 3.49, 5.23], [9.61, 2.06, 0.04], [8.6, 4.96, 4.65], [1.74, 6.95, 4.07], [7.16, 6.14, 2.36], [10.84, 6.35, 9.06], [7.0, 6.91, 7.31], [4.78, 8.23, 8.48], [4.57, 5.91, 7.73], [1.07, 1.13, 8.58], [1.99, 8.42, 8.69], [1.27, 1.92, 0.47], [2.85, 6.79, 10.45], [3.82, 2.83, 3.3], [9.37, 1.27, 3.77], [6.19, 8.59, 0.45], [7.92, 7.54, 4.66], [6.42, 0.52, 0.95], [9.17, 9.49, 7.4], [2.38, 2.11, 6.15], [10.29, 7.1, 2.87], [5.92, 3.85, 8.02], [6.93, 2.51, 9.8], [7.22, 10.59, 3.55], [3.51, 4.62, 5.43], [6.54, 10.3, 8.8], [3.96, 9.73, 10.75], [8.67, 1.24, 8.35], [8.5, 7.43, 10.64], [6.36, 1.48, 6.9], [1.45, 5.5, 1.75], [10.62, 10.38, 1.96], [1.32, 1.21, 3.7], [1.99, 6.08, 7.55], [6.11, 9.19, 6.06], [10.8, 3.28, 2.48], [5.19, 9.12, 2.81], [0.02, 3.8, 7.63], [4.1, 5.56, 2.59], [9.41, 10.23, 10.25], [3.54, 7.99, 6.11], [3.31, 0.24, 2.08], [5.92, 5.65, 10.28], [8.4, 3.54, 6.89], [8.44, 9.11, 1.93]], "W": [[4.44, 4.38, 3.86], [9.42, 6.01, 10.15], [10.83, 2.25, 3.9], [0.98, 2.21, 7.15], [7.2, 5.97, 4.11], [7.37, 2.49, 7.92], [1.07, 7.06, 2.42]], "Zn": [[7.87, 1.48, 0.24], [7.89, 8.41, 6.46], [4.6, 1.06, 0.76], [6.71, 6.8, 0.63], [0.46, 7.48, 7.48], [5.55, 3.73, 10.3], [4.02, 4.07, 7.34], [3.26, 5.43, 0.77], [9.95, 7.53, 4.71], [3.31, 1.05, 3.99], [10.82, 0.7, 10.27], [5.27, 10.8, 7.09], [1.37, 0.31, 1.61], [2.59, 6.36, 5.68]]}}, "density": {"method": "The volume that VASP's r²SCAN+rVV10 gave after the learned potential's quench.", "known_error": "It was 4% from the measured density (root mean square) in 45 oxide glasses and dense films.", "g_per_cm3": 5.64}, "thermal_conductivity": {"method": "Calculated by the harmonic theory of Allen and Feldman, in r²SCAN+rVV10 without spin, by our plane-wave PAW DFT code. That relaxed the cell's atoms again at its volume, to 0.003 eV/Å, and found its force constants by perturbation theory, at 500 eV and Γ. They were interpolated to 4×4×4 wavevectors, with the long-ranged forces of the Born charges. A mode's diffusivity sums its couplings to the others by the heat flux, and we gave that sum's delta function a Gaussian's standard deviation of 0.99 meV, which is four spacings of the lower half of the modes. The modes have Bose–Einstein statistics, and the structure is frozen at every temperature. Anharmonicity, the long free paths of sound waves, any electrons' heat and a film's interfaces are left out.", "known_error": "It usually reads low, and it failed its check on films. For about 55 bulk oxide glasses at room temperature, it gave a median 0.8 of the measured value, and 0.65 to 1.1 for eight in ten. About a quarter of those were measured as diffusivities, which we multiplied by our own heat capacities. For 19 oxide and nitride films the median was 0.8 too, but that range was 0.5 to 1.6, and it predicted the changes between one laboratory's films no better than assuming none. In–Zn and In–Ga–Zn oxides read 0.45 to 0.75, and no oxide of Hf or Zr could be checked. Other temperatures are nearly unchecked, and the cold values can be much lower still, as Si₃N₄'s was at 100 K.", "at_300_k_w_per_m_k": 0.666, "along_x_y_and_z_at_300_k_w_per_m_k": [0.679, 0.629, 0.691], "by_temperature_w_per_m_k": {"100 K": 0.395, "150 K": 0.51, "200 K": 0.582, "250 K": 0.631, "300 K": 0.666, "400 K": 0.71, "500 K": 0.735, "600 K": 0.75}}, "dielectric_response": {"method": "Perturbation theory in r²SCAN+rVV10 by our DFT code, on a shifted 2×2×2 mesh, with the ions' part from the harmonic modes at Γ. One soft mode can dominate that part in a cell.", "known_error": "These weren't themselves checked against measurements. In 356 oxide cells both constants were a median 2% above those of a method in VASP, whose static constant erred by about 25% against measured oxides. That one was 1.6 to 1.8 times too high for five of nine films with much La or Zr, and only 0.4 to 0.6 of the four highest measured constants, those of Nb₂O₅, SrTa₂O₆, LaLuO₃ and a bismuth borate.", "electronic_dielectric_constant": 3.61, "static_dielectric_constant": 11.6, "mean_born_charges_e": {"Ga": 3.02, "O": -1.91, "W": 4.71, "Zn": 2.23}}, "run_times": ["r²SCAN+rVV10 relaxation, perturbation theory with a field and Allen–Feldman sums in our DFT code (101 atoms): 539 s on 16 vCPUs (AMD EPYC)."]}